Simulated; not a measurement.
{"formula": "C12H10Cl2N2O2", "space_group": "P-1", "property": "effective masses", "method": {"name": "r²SCAN+rVV10 without spin–orbit coupling or phonons, as the bare bands' conductivity masses, averaged over each edge's carriers at 300 K", "program": "The DFT code and BoltzTraP2 26.3.1"}, "notes": ["A carrier's mass is the harmonic mean over directions.", "The distance to the next band is the least at one k-point, among the states within 0.1 eV of the edge.", "A density-of-states mass gives the effective density of states at 300 K, and can lie under the conductivity mass where a band isn't parabolic.", "Values are capped at 50 mₑ. A heavier mass is only rough, and the interpolation's noise can make it far too light.", "Coordinates of k are in the reciprocal axes of the conventional cell.", "The remaining notes are on the crystal's structure and ground state.", "In a crystal of molecules, the gap in r²SCAN+rVV10 was typically 35 to 45% narrower than by G₀W₀ in our tests."], "values": {"electron_mass_mₑ": 9.3, "electron_masses_by_direction_mₑ": {"at 5° from b": 3.7, "at 17° from [1−11]": 31, "at 17° from [10−1]": "over 50"}, "electron_density_of_states_mass_mₑ": 8.0, "effective_density_of_conduction_states_at_300_K_per_cm3": 5.6e+20, "conduction_bottom_at": "zone-boundary point k = (0.5, 0.5, 0.5)", "distance_to_the_next_conduction_band_eV": 0.04, "hole_mass_mₑ": 6.6, "hole_masses_by_direction_mₑ": {"at 9° from b": 2.9, "at 27° from the normal to the bc plane": 13, "at 14° from [10−1]": 33}, "hole_density_of_states_mass_mₑ": 7.1, "effective_density_of_valence_states_at_300_K_per_cm3": 4.8e+20, "valence_top_at": "zone-boundary point k = (0.5, 0.5, 0)", "distance_to_the_next_valence_band_eV": 0.13}, "structure": {"cell": {"a": 8.01, "b": 8.227, "c": 10.08, "alpha": 77.03, "beta": 84.35, "gamma": 67.74}, "sites": [["C", "2i", 0.0322, 0.2909, 0.4431], ["C", "2i", 0.0381, 0.1503, 0.1576], ["C", "2i", 0.0426, 0.7239, 0.0763], ["C", "2i", 0.0782, 0.811, 0.9485], ["C", "2i", 0.1072, 0.325, 0.8987], ["C", "2i", 0.188, 0.1991, 0.1346], ["C", "2i", 0.2225, 0.2857, 0.0052], ["C", "2i", 0.3006, 0.0624, 0.3558], ["C", "2i", 0.3517, 0.8522, 0.5442], ["C", "2i", 0.4199, 0.8903, 0.4099], ["C", "2i", 0.4245, 0.686, 0.6487], ["C", "2i", 0.4185, 0.2073, 0.6566], ["H", "2i", 0.0105, 0.0802, 0.2569], ["H", "2i", 0.0129, 0.3246, 0.543], ["H", "2i", 0.0712, 0.3905, 0.3703], ["H", "2i", 0.092, 0.7129, 0.5889], ["H", "2i", 0.1371, 0.3892, 0.7979], ["H", "2i", 0.1946, 0.85, 0.9314], ["H", "2i", 0.3497, 0.6999, 0.7444], ["H", "2i", 0.3958, 0.1378, 0.7605], ["H", "2i", 0.4165, 0.5719, 0.615], ["H", "2i", 0.4337, 0.3455, 0.3334], ["O", "2i", 0.3104, 0.1666, 0.2337], ["O", "2i", 0.3082, 0.3545, 0.6064], ["N", "2i", 0.1773, 0.1183, 0.4514], ["N", "2i", 0.2059, 0.9892, 0.5682], ["Cl", "2i", 0.1865, 0.6768, 0.2094], ["Cl", "2i", 0.4124, 0.3407, 0.9759]], "relaxed_in": "r²SCAN+rVV10", "starting_structure": "a measured one from the Crystallography Open Database"}, "ground_state": {"method": "r²SCAN+rVV10", "program": "dft", "energy_above_hull_meV_per_atom": 356, "magnetic_order": "none"}, "notes_on_the_results": {"notes": ["Electrons, whose edge lies at the zone-boundary point k = (0.5, 0.5, 0.5): 3.67 mₑ at 5° from b, 31.1 at 17° from [1−11] and 53 at 17° from [10−1], with a harmonic mean of 9.28. Their density-of-states mass, with all bands and valleys, is 7.96 mₑ. At the edge's own wavevector, the next band lies 0.17 eV higher. Among the states within 0.1 eV of the edge, that vertical distance falls to about 0.04 eV.", "The valence band comes within 0.02 eV of its top at the zone-boundary point k = (0.5, 0.5, 0.5) too."], "on_the_method": {"known_error": "We have no test on crystals of molecules or on bands as narrow as its electrons' and holes', whose masses depend strongly on the functional, and whose real carriers often hop as small polarons."}}, "run_times": {"this_property": ["r²SCAN+rVV10 single point with band energies, 5 runs (56 atoms, 18 k-points): from 6 s (bands at 1 k-point) to 46 s (bands at 320 k-points) on 16 vCPUs, summing to 2.6 min.", "BoltzTraP2, band interpolation and Boltzmann transport (56 atoms, 8 bands, 312 irreducible k-points): 3 s on 4 vCPUs (AMD EPYC).", "Together these used 42 vCPU-minutes."]}}